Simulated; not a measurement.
{"property": "adsorption energy", "adsorbate": "Hacac", "adsorbate_name": "acetylacetone (enol)", "adsorbate_formula": "C5H8O2", "surface": "α-cristobalite SiO₂(101) with 4.9 single silanols per nm²", "series": ["Adsorption of the β-diketones on α-cristobalite SiO₂(101) with 4.9 single silanols per nm², changing the end groups", "Adsorption of Hacac on hydroxylated crystalline oxides, changing the oxide", "Adsorption of Hacac on hydroxylated SiO₂, changing its form and face", "Adsorption of Hacac on the metals, nitrides and oxides that meet in selective deposition, changing the surface", "Adsorption of Hacac on α-cristobalite SiO₂(101), changing how the surface is ended"], "definition": "The energy of the slab with one adsorbate, less those of the relaxed clean slab and the free adsorbate, so that a negative one means binding. It has no zero-point, thermal or spin–orbit term.", "method": "Plane-wave PAW DFT, with a dipole correction and Gaussian smearing of 0.01 eV, extrapolated to none. r²SCAN+rVV10 relaxed the slabs at a cutoff of 570 eV with the Γ point. rev-vdW-DF2, RPBE-D3, HSE06-D3 and ωB97M-V are self-consistent single points on those structures, at 510 eV (570 for ωB97M-V). D3 is the dftd3 library's, with zero damping for RPBE and Becke–Johnson damping for HSE06. The free adsorbate is in a box, at Γ, relaxed from a conformer that the learned potential OrbMol chose. The DFT code's cutoffs are the middle of a smooth edge, and its single points have its search for lower electronic states. The slab's runs have no spin, and that with the adsorbate was tested for a magnetic state.", "slab": "The slab was cut from the bulk crystal, with two sheets of tetrahedra. Its lowest layers are held at the bulk's places, and their cut bonds are capped with H. Its top was annealed with the learned potential PET-MAD-S 1.6, and r²SCAN+rVV10 then chose among several forms. Its cell has 64 O, 32 Si and 16 H, and one adsorbate on one side, which is 0.61 per nm².", "search": "The learned potential PET-MAD with D3 and another learned potential proposed poses from 240 starts and 72 further moves. DFT took a few steps in 10 trials, and went on to relax 4. The search was for the whole molecule, and didn't look for its reactions, whose products may lie much lower. Starts were put in contact, so a barrier may lie between the gas and a structure here.", "known_errors": "Against 14 measured energies of small molecules on hydroxylated silica, r²SCAN+rVV10 failed our check. It missed them by 0.51 eV on average (95% of their mean), mostly binding too strongly, and changes between like cases by 0.30 eV (326%). The other methods' errors in the energies were 83% in rev-vdW-DF2, 78% in RPBE-D3, 101% in HSE06-D3 and 93% in ωB97M-V. All but one of those cases set a powder against the best site of a small patch of glass, which has deep hollows and strained Si. They leave out additions across a Si–O bond, by a rule made after the first results. On quartz, the one crystal, r²SCAN+rVV10's error was 5%. In 76 adsorptions of molecules on silicon and, less often, its oxide and nitride, mostly weak ones, the mean differences from our values corrected to CCSD(T) were 8% (0.05 eV) for r²SCAN+rVV10, 10% for rev-vdW-DF2, 12% for ωB97M-V, 15% for RPBE-D3 and 17% for HSE06-D3. In 70 random cases, two searches that were at least as thorough as this one differed by over 0.05 eV in five (by up to 1.2 eV, or about 50%), and in a sixth only one of them found a minimum with the molecule whole. So a lower structure is missed in a few per cent or more. In 25 cases, 1.3 to 2 times the area moved the energy by 0.02 eV on average (1%), and 0.19 at most. In 27 cases on nine crystalline faces, a slab half as thick again moved it by 0.01 eV on average (1%) and 0.08 at most, but on rutile TiO₂(110) the thickness moved it by up to 0.3 eV (12%).", "adsorption_energy_eV": {"r²SCAN+rVV10": -1.01, "rev-vdW-DF2": -0.94, "RPBE-D3": -0.87, "HSE06-D3": -1.06, "ωB97M-V": -1.01}, "agreement": "The 5 functionals agree on the sign. They span 0.19 eV, or 19% of r²SCAN+rVV10's value.", "log10_of_the_desorption_rate_per_s": {"about": "Only an estimate, which takes the binding energy for the barrier. Its prefactor of 1e16 per second is assumed, and could be off by two or three powers of ten. Each 0.1 eV of error in the energy is about another, and r²SCAN+rVV10 mostly binds too strongly, so the true rate is probably higher, and may lie outside the range. A reaction may come first.", "150 °C": {"r²SCAN+rVV10": 4, "range_over_the_functionals": [3, 6]}, "300 °C": {"r²SCAN+rVV10": 7, "range_over_the_functionals": [7, 8]}}, "in_r²SCAN+rVV10": {"geometry": {"about": "A bond here is a distance within 0.4 Å of the sum of two covalent radii, or 0.3 Å with H.", "binding": "No atom of it is within bonding distance of the surface. It accepts 2 hydrogen bonds.", "hydrogen_bonds_ang": [{"surface O–H···O": 1.7}, {"surface O–H···O": 1.8}], "height_of_its_lowest_C_over_the_outermost_O_ang": 1.23, "its_most_changed_bonds_free_and_adsorbed_ang": {"C–O": [[1.254, 1.269], [1.312, 1.327]]}, "largest_move_in_the_slab_but_for_H_ang": {"O": 0.36}, "shortest_distance_to_its_periodic_images_ang": 7.96}, "parts_of_the_energy_eV": {"straining_the_slab": 0.23, "straining_the_adsorbate": 0.04, "joining_the_two_in_those_shapes": -1.28}, "rVV10's_term_within_the_whole_eV": -0.34, "bader_charges_e": {"net_on_the_adsorbate's_atoms": 0.06, "at_its_closest_bonds_before_and_after": {"adsorbate O (which had bonds to 1 C)": [-1.2, -1.22], "surface H (which had bonds to 1 O)": [0.62, 0.66], "adsorbate O (which had bonds to 1 C and 1 H)": [-1.2, -1.21]}}, "dipole_of_the_free_adsorbate_debye": 3.12, "shift_of_the_vacuum_level_on_adsorption_eV": -0.4, "other_relaxed_structures": [{"binding": "No atom of it is within bonding distance of the surface. It accepts 2 hydrogen bonds.", "energy_from_the_same_zero_eV": -0.98}, {"binding": "No atom of it is within bonding distance of the surface. It donates 1 hydrogen bond and accepts 3 hydrogen bonds.", "energy_from_the_same_zero_eV": -0.6}], "structure": {"about": "In Å, from the slab's nearest atom, with z along the outward normal.", "cell_ang": [[12.857, 0.0, 0.0], [-2.052, 12.692, 0.0], [0.0, 0.0, 29.0]], "adsorbate": ["C -1.73 -2.39 0.92", "C -2.18 -0.99 1.16", "O -1.34 -0.05 1.03", "C -3.55 -0.70 1.44", "C -4.00 0.59 1.42", "C -5.43 0.98 1.48", "O -3.14 1.60 1.29", "H -0.72 -2.54 1.30", "H -1.70 -2.55 -0.17", "H -2.42 -3.12 1.34", "H -4.26 -1.51 1.51", "H -5.72 1.43 0.52", "H -6.07 0.13 1.66", "H -5.58 1.75 2.25", "H -2.22 1.14 1.19"], "nearest_atoms_of_the_slab": ["H 0.00 0.00 0.00", "H -3.24 2.89 0.05", "O -5.12 -2.91 -0.37", "O 0.66 0.19 -0.71", "O -3.22 3.43 -0.76", "O -7.26 2.10 -1.68", "O -3.59 -1.16 -1.71", "O -2.45 -4.44 -2.15", "O -1.09 -0.92 -2.45", "O 0.12 -4.29 -1.69", "H -5.02 -3.88 -0.38", "O -8.67 0.49 -0.24", "Si -1.14 -5.30 -1.78", "O -4.80 2.21 -2.58", "O -2.48 1.23 -2.14", "Si -4.86 -2.16 -1.79", "Si -2.57 -0.31 -2.64", "O -1.49 -6.02 -0.36", "H 0.61 2.59 -0.25", "Si 0.45 -0.53 -2.14", "Si -6.26 2.87 -2.69", "Si -8.54 1.11 -1.73", "Si -3.29 2.63 -2.17", "O 1.26 -1.93 -2.21", "H -3.78 -6.19 -0.41", "O -6.17 -1.28 -2.12", "H -9.49 0.02 -0.04", "O 0.40 3.53 -0.30"]}}, "orbital_levels_from_the_vacuum_eV": {"about": "A thin slab's edges differ from a thick crystal's, and may be those of either face. An empty level within 1.2 eV of the vacuum is left out.", "r²SCAN+rVV10": {"clean_slab_over_the_whole_zone": {"highest_filled": -8.31, "lowest_empty": -1.59}, "free_adsorbate": {"highest_filled": -6.14, "lowest_empty": -2.11}, "with_the_adsorbate_on_the_mesh": {"highest_filled": -6.72, "lowest_empty": -2.79, "shares_of_those_on_the_adsorbate": [0.96, 0.97]}}, "HSE06": {"clean_slab_over_the_whole_zone": {"highest_filled": -9.17, "lowest_empty": -1.4}, "free_adsorbate": {"highest_filled": -6.67, "lowest_empty": -1.78}, "with_the_adsorbate_on_the_mesh": {"highest_filled": -7.22, "lowest_empty": -2.43, "shares_of_those_on_the_adsorbate": [0.96, 0.97]}}}, "runs_below": "They are those on the slab with its adsorbate, and any that ran out of memory. The references' had like inputs, and are left out with their warnings. The first steps were stopped after six on purpose, which the DFT code can call a failure.", "run_times": ["relaxations with a learned potential, and not DFT, 2 runs (127 atoms): 3 to 68 s each on one shared H100.", "anneals by molecular dynamics, and relaxations with a learned potential, and not DFT (127 atoms): 53 s on one shared H100.", "search for poses with the learned potential PET-MAD-S 1.6.0 and D3 (127 atoms): 2,041 s on 16 vCPUs (AMD EPYC).", "r²SCAN+rVV10 first steps from several poses in the DFT code, 3 runs (127 atoms): 122 to 448 s each on 8 vCPUs (AMD EPYC, Intel Xeon).", "r²SCAN+rVV10 relaxation, 4 runs (127 atoms): 113 to 350 s each on 8 vCPUs (AMD EPYC, Intel Xeon).", "r²SCAN+rVV10 single point, 3 runs (127 atoms): 77 to 120 s each on 8 vCPUs (AMD EPYC).", "rev-vdW-DF2 and RPBE single points (127 atoms): 32 s on 8 vCPUs (AMD EPYC).", "HSE06 single point (127 atoms): 17 s on one H200.", "ωB97M-V single point (127 atoms): 25 s on one H200."]}